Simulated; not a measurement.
{"formula": "RbNF6", "space_group": "R-3", "property": "refractive index and optical absorption", "method": {"name": "r²SCAN by independent particles, moved to HSE06's gap, without excitons, local fields, phonons or spin–orbit coupling", "program": "dft", "known_error": "In our tests on 54 crystals with direct gaps over 1.2 eV, it missed the refractive index measured below the gap by 3% on average, while Abbe numbers were about a quarter too high, and absorption near the edge was often only half the measured."}, "notes": ["The onsets rest on HSE06's gap, which is too narrow in such halides, and leave out excitons, which lower a real edge and so take back part of that error. In our tests on five, that gap lay from 1.5 eV under the measured edge of absorption to 0.3 above it.", "The remaining notes are on the crystal's structure and ground state.", "The gap of a halide in r²SCAN is typically 25 to 35% too narrow, by our tests."], "values": {"refractive_index_at_long_wavelengths": 1.55, "electronic_permittivity": 2.39, "refractive_index_at_589_nm": 1.56, "birefringence_at_long_wavelengths": 0.001, "birefringence_at_589_nm": 0.001, "abbe_number": 51, "onset_of_direct_absorption_at_1_per_μm_eV": 4.9, "onset_above_band_gap_eV": 0.28, "onset_of_direct_absorption_at_10_per_μm_eV": 5.62, "direct_absorption_at_589_nm_per_μm": 0, "efficiency_of_an_ideal_solar_cell_0.5_μm_thick_by_direct_absorption_percent": 0.0}, "structure": {"cell": {"a": 7.214, "c": 7.187}, "sites": [["Rb", "3a", 0, 0, 0], ["N", "3b", 0, 0, 0.5], ["F", "18f", 0.0481, 0.1958, 0.6258]], "relaxed_in": "r²SCAN", "starting_structure": "a calculated one, made by putting other elements into a structure from the Materials Project or the Crystallography Open Database and relaxing it with the learned potential PET-OMat"}, "ground_state": {"method": "r²SCAN", "program": "dft", "energy_above_hull_meV_per_atom": 256, "magnetic_order": "none"}, "notes_on_the_results": {"notes": ["Every transition is moved up by 1.95 eV, which makes the least direct gap 4.66 eV, as in HSE06. The band gap in HSE06 is 4.62 eV, and without phonons nothing is absorbed between the two.", "The transition across r²SCAN's least direct gap, at Γ, is forbidden or nearly so: its Kane energy 2|p|²/m is under 0.01 eV. No transition at that point up to 3.0 eV higher has a mean Kane energy of 1 eV.", "Some polarisation reaches 1 per μm at 4.87 eV, and at 4.97 eV all of them do, a spread of 0.10 eV. By axis, it is first reached at 4.87 eV across c and 4.97 eV along c.", "Up to 12 eV, the mean ε₂, smoothed by 0.1 eV, has 5 peaks, of which the lowest in energy and the most prominent are 1.2 at 6.0 eV, 1.1 at 8.7 eV, 15 at 10.3 eV and 5.4 at 11.9 eV."]}, "run_times": {"this_property": ["HSE06 single point with band energies (8 atoms, 100 k-points, bands at 2 k-points): 10 s on 16 vCPUs (AMD EPYC).", "r²SCAN single point with independent-particle optics (8 atoms, 160 k-points, 53 bands, k·p interpolation between the k-points): 21 s on 4 vCPUs (AMD EPYC).", "r²SCAN single point with independent-particle optics (8 atoms, 160 k-points, 1 k-point for the optics, 14 empty bands): 6 s on 4 vCPUs (AMD EPYC).", "Together these used 4.5 vCPU-minutes."]}}